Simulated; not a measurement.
{"formula": "V5Ge", "space_group": "Cmmm", "property": "surface energy and work function", "of": {"face": "(0 1 0)", "terminations": ["V, with V at 0.14 Å and V at 2.06 Å beneath it as cut", "VGe, with V at 1.99 Å beneath it as cut"]}, "method": {"name": "r²SCAN on a slab", "program": "dft", "known_error": "In our r²SCAN tests on four faces of Fe and Ni, work functions were 0.25 to 1.0 eV too low, and Fe's mean surface energy matched measurement; other magnets' are untested."}, "notes": ["The slab was started in the crystal's magnetic order, and no other was tried at the face.", "The surface stress is rough: in our test on one face of a metal, it went from 0.8 to 1.9 N/m with the mesh and the thickness.", "The moments are sizes, for each element's outermost atoms, however deep those lie. Each is within a sphere whose radius is about 0.4 of its atom's shortest bond, so a change in that bond at the face changes the value by that alone.", "The cut breaks 30.8 V–Ge (2.64 to 2.87 Å) and 30.8 V–V (2.53 to 2.97 Å) bonds per nm², for the two new faces together.", "The slab's two sides differ, so its energy and stress are their means, and any pair of numbers is in the order of the terminations.", "The slab is bare and stoichiometric. A learned potential (PET-OMat) chose its cut and starting positions, from which r²SCAN relaxed it, with its middle held. A reconstruction may have been missed, and no other thickness was tried."], "caution": "The crystal's structure or ground state is in some doubt; see the notes after the results.", "values": {"mean_surface_energy_J_per_m2": 2.05, "work_function_eV": [4.79, 3.9], "mean_tensile_surface_stress_averaged_over_directions_N_per_m": 1.8, "outer_atoms_move_out_from_slab_middle_A": [{"V": -0.12}, {"V": 0.03, "Ge": -0.08}], "moment_within_spheres_of_topmost_atoms_μB": [{"V": 0.0}, {"V": 1.61}], "their_moment_within_spheres_in_the_crystal_μB": [{"V": 0.0}, {"V": 0.56}]}, "structure": {"cell": {"a": 4.134, "b": 12.349, "c": 3.143}, "sites": [["V", "2a", 0, 0, 0], ["V", "4i", 0, 0.3278, 0], ["V", "4j", 0, 0.161, 0.5], ["Ge", "2c", 0.5, 0, 0.5]], "relaxed_in": "r²SCAN", "starting_structure": "a calculated one from the Alexandria database", "slab": {"atoms": 24, "thickness_A": 12.3, "surface_cell": {"a": 4.13, "b": 6.29, "gamma": 90.0}}}, "ground_state": {"method": "r²SCAN", "program": "dft", "energy_above_hull_meV_per_atom": 48, "magnetic_order": "antiferromagnetic", "kind_of_order_is_decided_in_this_method": false}, "notes_on_the_results": {"notes": ["The remaining notes are on the crystal's structure and ground state.", "The magnetic order is undecided, since the lowest states are too close to rank with confidence. Only some starts reach its moments, and DFT often gives such a metal moments that the real one lacks, so this one's may not be real."]}, "run_times": {"this_property": ["The learned potential PET-OMat, first guess at the structure, which DFT may not use (12 atoms): 12 s on 4 vCPUs (AMD EPYC).", "The learned potential PET-OMat, screening and relaxations of candidate slabs, 3 runs (at most 96 atoms): from 39 s (1 face) to 3.2 min (12 faces) on 16 vCPUs, summing to 4.7 min.", "r²SCAN relaxation in a fixed cell, 4 runs (spin-polarised, cell with vacuum): from 90 s (24 atoms, 54 k-points, 6 steps) to 4.3 min (36 atoms, 30 k-points, 10 steps) on 16 vCPUs (AMD EPYC), summing to 12 min.", "r²SCAN single point, 8 runs (spin-polarised): from 74 s (12 atoms, 1,377 k-points) to 2.9 min (36 atoms, 81 k-points, cell with vacuum) on 16 vCPUs (AMD EPYC), summing to 16 min.", "Together these used 8.8 vCPU-hours.", "These runs were for 4 cuts of its faces together."]}}